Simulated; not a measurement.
{"formula": "Ca2MgGaN", "space_group": "P4/mmm", "property": "plasma frequency and Fermi velocity", "method": {"name": "r²SCAN", "program": "The DFT code and BoltzTraP2 26.3.1", "known_error": "In our tests on 28 metals, its plasma frequencies missed the measured ones by 13% in the median and were mostly too high, most of all in the magnets Fe and FeSn, at 1.7 and 2.6 times the measured."}, "notes": ["BoltzTraP2 interpolated the bands from 252 irreducible k-points. The sums over the Fermi surface are at 300 K, without spin–orbit coupling. The plasma frequency is Drude's, unscreened. All electrons are taken to have one mean free path λ, which isn't calculated. Correlations that make electrons heavier are left out.", "These are the figures of the magnetic order that is given, and can change much with that order."], "caution": "The crystal's structure or ground state is in some doubt; see the notes after the results.", "values": {"plasma_frequency_eV": 3.12, "rms_fermi_velocity_1e5_m_per_s": 3.76, "resistivity_times_mean_free_path_1e-16_ohm_m2": 20.0, "lowest_plasma_frequency_eV": 1.81, "highest_plasma_frequency_eV": 3.6, "resistivity_times_mean_free_path_along_best_axis_1e-16_ohm_m2": 15.5, "resistivity_times_mean_free_path_along_worst_axis_1e-16_ohm_m2": 46.3}, "structure": {"cell": {"a": 4.931, "c": 4.172}, "sites": [["Ca", "2e", 0, 0.5, 0.5], ["Mg", "1a", 0, 0, 0], ["Ga", "1c", 0.5, 0.5, 0], ["N", "1b", 0, 0, 0.5]], "relaxed_in": "r²SCAN", "starting_structure": "a calculated one from the Alexandria database"}, "ground_state": {"method": "r²SCAN", "program": "dft", "energy_above_hull_meV_per_atom": 101, "magnetic_order": "antiferromagnetic"}, "notes_on_the_results": {"notes": ["The plasma frequency is 3.60 eV in the ab plane and 1.81 along c, with a root mean square of 3.12. On their own k-mesh, these sums have 0.54 states per eV and atom at the Fermi level.", "The resistivity times λ is 15.5 × 10⁻¹⁶ Ω m² in the ab plane and 46.3 along c, with a harmonic mean of 20.0.", "The remaining notes are on the crystal's structure and ground state.", "Only some starts reach its moments, and DFT often gives such a metal moments that the real one lacks, so this one's may not be real."]}, "run_times": {"this_property": ["r²SCAN single point with band energies, 5 runs (10 atoms, 400 k-points, spin-polarised): from 18 s (bands at 50 k-points) to 31 s (bands at 320 k-points) on 16 vCPUs, summing to 2.0 min.", "BoltzTraP2, band interpolation and Boltzmann transport, 3 runs (10 atoms, 10 bands): from 5 s (50 irreducible k-points) to 6 s (252 irreducible k-points) on 4 vCPUs (AMD EPYC), summing to 16 s.", "Together these used 33 vCPU-minutes."]}}